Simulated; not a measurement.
{"formula": "Rb3NiNp2O9", "space_group": "P-3m1", "property": "band gap", "method": {"name": "HSE06, without phonons or spin–orbit coupling", "program": "dft", "known_error": "We have no test on such magnets, and in our tests on four magnetic dioxides of actinides HSE06 missed the measured gap by 0.3 eV on average."}, "notes": ["Whether the gap is direct is judged in the zone of the magnetic cell, which is twice as large as the crystal's primitive cell and folds its bands.", "HSE06 can hold up moments and open a false gap in a compound that is really a metal, as many with one d electron or a mixed valence are.", "HSE06 with spin–orbit coupling isn't set up here for magnets.", "Spin–orbit coupling, which is left out, splits a partly filled f shell, and may change this gap markedly.", "The remaining notes are on the crystal's structure and ground state.", "A partly filled 5f shell has several states in r²SCAN, and a calculation can end in one that is up to 0.1 eV per atom above the lowest, with another gap and another ranking of the magnetic orders.", "The ground state's moments on neptunium are the spins alone, without the orbital moments that spin–orbit coupling brings. The real moments on neptunium, and their order, may be quite different, or they may vanish.", "r²SCAN+U can choose the wrong magnetic order, or give one to a crystal that really has none."], "caution": "Some of these results are doubtful; see the notes after them.", "structure": {"cell": {"a": 5.905, "c": 7.253}, "sites": [["Rb", "1a", 0, 0, 0], ["Rb", "2d", "1/3", "2/3", 0.3404], ["Ni", "1b", 0, 0, 0.5], ["Np", "2d", "1/3", "2/3", 0.823], ["O", "3e", 0.5, 0, 0], ["O", "6i", 0.172, 0.828, 0.6721]], "relaxed_in": "r²SCAN+U (U = 2.4 eV on Ni)", "starting_structure": "a calculated one from the Alexandria database"}, "values": {"band_gap_eV": 1.35, "gap_type": "indirect", "least_direct_gap_eV": 1.47, "band_gap_with_spin_orbit_eV": null, "sizes_of_the_largest_moments_within_atomic_spheres_μB": {"Ni": 1.74, "Np": 1.07}}, "ground_state": {"method": "r²SCAN+U", "program": "dft", "energy_above_hull_meV_per_atom": 103, "band_gap_eV": 0.0, "band_gap_with_spin_orbit_eV": 0.0, "magnetic_order": "antiferromagnetic"}, "notes_on_the_results": {"notes": ["HSE06's run for the gap ends with other moments than the ground state's: the net moment per formula unit goes from 0.00 to 1.00 μB.", "The structure was relaxed as a metal's, since r²SCAN+U leaves it no gap.", "The remaining notes are on the crystal's structure and ground state.", "The ground state's Fermi level lies less than 0.1 eV above a gap of about 0.4 eV, with 2 electrons between them for every 30 atoms, and less than 0.1 eV below a gap of about 1.4 eV, with 2 holes between them for every 30 atoms. r²SCAN puts the filled 5f levels of neptunium too high and the empty ones too low, which can close a gap.", "The crystal comes out as a metal with its U, which suits insulators: a U favours moments, and an order of charges or orbitals that would open a gap can be missed."]}, "run_times": {"this_property": ["HSE06 single point with band energies, 3 runs (30 atoms, 50 k-points, spin-polarised): from 19 min (bands at 4 k-points) to 26 min (bands at 5 k-points) on 32 vCPUs (Intel Xeon), summing to 68 min.", "PBEsol+U single point, 4 runs (30 atoms, 9 k-points, spin-polarised): 17 to 41 s each on 4 vCPUs (Intel Xeon), summing to 1.7 min.", "PBEsol+U search for the lowest filling of the orbitals (30 atoms, 9 k-points, spin-polarised, light settings): 61 s on 4 vCPUs (Intel Xeon).", "Together these used 36 vCPU-hours."]}}